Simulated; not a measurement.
{"formula": "Cs2HgBr4", "space_group": "P2_1/c", "property": "Bader charges", "method": {"name": "r²SCAN+rVV10, with Bader's analysis of the density", "program": "our DFT code", "known_error": "In our tests on over 100 crystals, our DFT code's and VASP's mean charges of an element differed by 0.01 e in the median, and by about 0.3 e at most, in perchlorates, where our DFT code's match a calculation with all the electrons."}, "notes": ["A Bader charge is not an oxidation state: in a salt it's usually smaller, and in an alloy it also counts how the atoms share the space.", "Our own script averages the atoms' charges, and gives any maximum of the density on a bond between two like atoms of a non-metal or metalloid to those atoms.", "The values leave out spin–orbit coupling.", "The remaining notes are on the crystal's structure and ground state.", "The gap of a halide in r²SCAN+rVV10 is typically 25 to 35% too narrow, by our tests."], "structure": {"cell": {"a": 7.7, "b": 10.196, "c": 15.777, "beta": 117.7}, "sites": [["Cs", "4e", 0.055, 0.0087, 0.3284], ["Cs", "4e", 0.3788, 0.1081, 0.1105], ["Hg", "4e", 0.3313, 0.7153, 0.0723], ["Br", "4e", 0.1145, 0.6632, 0.4094], ["Br", "4e", 0.2236, 0.6927, 0.6979], ["Br", "4e", 0.3162, 0.1832, 0.8691], ["Br", "4e", 0.3269, 0.0386, 0.5851]], "relaxed_in": "r²SCAN+rVV10", "starting_structure": "a measured one from the Crystallography Open Database"}, "values": {"mean_charges_e": {"Cs": 0.86, "Hg": 0.65, "Br": -0.59}, "mean_basin_volumes_Å3": {"Cs": 39.6, "Hg": 25.6, "Br": 42.0}}, "ground_state": {"method": "r²SCAN+rVV10", "program": "our DFT code", "energy_above_hull_meV_per_atom": 3, "magnetic_order": "none"}, "run_times": {"this_property": ["Our DFT code, r²SCAN+rVV10 single point with Bader charges (28 atoms, 40 k-points): 38 s on 16 vCPUs (AMD EPYC)."]}}